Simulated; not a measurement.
{"formula": "Ba4SrBr10", "space_group": "I4/m", "property": "relaxed structure and formation energy", "method": {"name": "r²SCAN+rVV10", "program": "dft"}, "notes": ["A learned potential took the relaxation's first steps, and DFT finished it. No distortion of lower symmetry was looked for, except any that an order of spins or orbitals brings, so the crystal may be unstable against one.", "The hull is built from a list of measured and predicted phases of these elements, in the same method. Most of those were relaxed by a learned potential and then loosely by DFT, which in a few left the potential's cell as it was.", "A label such as Br1 counts that element's sites, in the structure's order.", "The formation energy is relative to bcc Ba, fcc Sr (ferromagnetic in r²SCAN+rVV10, unlike the real metal; the moments lower that metal by about 8 meV per Sr atom) and solid Br₂.", "Our list of phases has no other structure of this formula, so none was compared.", "The gap of a halide in r²SCAN+rVV10 is typically 25 to 35% too narrow, by our tests."], "structure": {"cell": {"a": 12.019, "c": 7.606}, "sites": [["Ba", "8h", 0.2015, 0.3997, 0], ["Sr", "2a", 0, 0, 0], ["Br", "4d", 0, 0.5, 0.25], ["Br", "16i", 0.0982, 0.1957, 0.2443]], "relaxed_in": "r²SCAN+rVV10", "before_relaxation": {"source": "a calculated one from the Alexandria database", "space_group": "I4/m", "cell": {"a": 12.224, "c": 7.726}, "sites": [["Ba", "8h", 0.2014, 0.3994, 0], ["Sr", "2a", 0, 0, 0], ["Br", "4d", 0, 0.5, 0.25], ["Br", "16i", 0.098, 0.1954, 0.2441]]}}, "values": {"formation_energy_eV_per_atom": -2.505, "energy_above_hull_meV_per_atom": 28, "cohesive_energy_eV_per_atom": 4.22, "band_gap_eV": 4.98, "gap_is_direct": true, "least_direct_gap_eV": 4.98, "density_g_per_cm3": 4.34, "volume_Å3_per_atom": 36.62, "magnetic_order": "none", "dimensions_of_bonding": 3, "is_polar": false, "nearest_neighbours_Å": {"Sr–Br": 3.22, "Ba–Br": 3.3}, "neighbours": {"Ba": "8 Br (2 at 3.30, 2 at 3.31 and 4 at 3.32 Å) [BaBr₈ cube]", "Sr": "8 Br at 3.22 Å [SrBr₈ cube]", "Br1": "4 Ba at 3.31 Å", "Br2": "1 Sr at 3.22 Å and 3 Ba (1 at 3.30 and 2 at 3.32 Å)"}, "lowest_mixture_of_other_formulas": [{"formula": "Ba2SrBr6", "space_group": "P-62m", "share_of_atoms": 0.6, "formation_energy_eV_per_atom": -2.517, "structure_is_by_analogy": true}, {"formula": "BaBr2", "space_group": "Pnma", "share_of_atoms": 0.4, "formation_energy_eV_per_atom": -2.556, "structure_is_from": "the Materials Project"}], "energy_above_that_mixture_meV_per_atom": 28}, "notes_on_the_results": {"notes": ["Through its 8 Br, Ba shares edges with 9 Ba and 3 Sr. Through its 8 Br, Sr shares edges with 12 Ba.", "The relaxed crystal is itself among the listed phases, one from Alexandria.", "No moments survive from a start with parallel spins.", "The band gap is direct, at the zone-boundary point k = (1, 0, 0). The valence bands are as high at the zone-boundary point k = (0.5, 0.5, 0), to within 0.01 eV. Here k is in the reciprocal axes of the conventional cell."], "on_the_method": {"known_error": "On compounds with a large volume per atom in our tests, it missed measured formation enthalpies by 0.06 eV per atom and volumes by 1.7% on average. Its competing phases and elements may have used any of our builds. Put on one zero, their energies agreed within 0.13 meV per atom in nine of ten, but about one magnetic run in fifty ended in another state."}}, "run_times": {"relaxation_and_ground_state": ["The learned potential PET-MAD, first guess at the structure, which DFT may not use (15 atoms): 15 s on 4 vCPUs (AMD EPYC).", "r²SCAN+rVV10 single point (15 atoms, 3×3×3 k-mesh, spin-polarised): 33 s on 4 vCPUs (Intel Xeon).", "r²SCAN+rVV10 relaxation, 2 runs (15 atoms): 7 s (3×3×3 k-mesh, 5 steps) and 7 s (81 k-points, 2 steps) on 16 vCPUs (AMD EPYC).", "r²SCAN+rVV10 single point with band energies, 2 runs (15 atoms, 3×3×3 k-mesh): 4 s (bands at 12 k-points) and 5 s (bands at 27 k-points) on 16 vCPUs (AMD EPYC).", "Together these used 9.3 vCPU-minutes."]}}